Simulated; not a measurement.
{"formula": "BaGa2Ge2O8", "space_group": "P2_1/c", "property": "lattice thermal conductivity", "of": {"temperature_K": 600}, "method": {"name": "the phonons' Boltzmann equation with three-phonon, four-phonon and isotope scattering, and wave-like tunnelling between branches, on forces from r²SCAN", "program": "The DFT code, phono3py 4.13 and FourPhonon 1.3, with our own scripts for the force constants", "known_error": "In our test of r²SCAN near 300 K on 7 crystals with such strongly damped phonons, it was typically a factor of 1.4 from the measured value, and mostly too low."}, "notes": ["The conductivity is a mean over directions, for the perfect lattice as it is at 0 K, whether or not that survives to this temperature.", "The force constants were fitted to the forces in 70 randomly displaced supercells, with Born charges found by perturbation theory with r²SCAN.", "The strongest bonds set the cubic forces' share, which says little of a loosely held atom.", "The carriers' medians are weighted by the heat that each mode carries, and that of the free path needn't be the product of the other two. These medians follow whichever modes still carry the heat, so more scattering can raise them.", "Branches are counted from the lowest at each wavevector.", "The phonons' mesh has 75 wavevectors, and a listed mode's share of the heat is that of all its equivalent wavevectors together. The modes nearest Γ also stand for the longer waves that the mesh misses, so their shares, and those of the lowest frequencies, depend on the mesh. The four-phonon rates are sampled at random, so the lifetime and share of a mode that is scattered mostly that way can be far off.", "Tunnelling between branches is in the conductivity, and is left out of the shares of the heat and of the medians.", "An element's sites are numbered in the order in which the structure lists them.", "Wavevectors q are in the reciprocal axes of the conventional cell.", "The remaining notes are on the crystal's structure and ground state.", "The gap in r²SCAN is typically 20 to 30% too narrow, by our tests."], "caution": "Some of these results are doubtful; see the notes after them.", "structure": {"cell": {"a": 8.794, "b": 9.954, "c": 9.372, "beta": 90.32}, "sites": [["Ba", "4e", 0.2499, 0.0879, 0.1087], ["Ga", "4e", 0.0712, 0.6919, 0.0615], ["Ga", "4e", 0.4328, 0.0798, 0.7288], ["Ge", "4e", 0.0628, 0.0835, 0.7355], ["Ge", "4e", 0.4386, 0.6961, 0.065], ["O", "4e", 0.006, 0.0771, 0.3027], ["O", "4e", 0.0587, 0.6336, 0.6257], ["O", "4e", 0.0629, 0.1916, 0.5898], ["O", "4e", 0.2447, 0.0879, 0.8137], ["O", "4e", 0.2609, 0.6433, 0.0065], ["O", "4e", 0.4297, 0.1906, 0.5746], ["O", "4e", 0.4411, 0.6363, 0.624], ["O", "4e", 0.4928, 0.0896, 0.2992]], "relaxed_in": "r²SCAN", "starting_structure": "a measured one from the Crystallography Open Database"}, "values": {"conductivity_W_per_m_K": 1.4, "conductivity_by_axis_W_per_m_K": {"a": 1.4, "b": 1.3, "c": 1.4}, "principal_conductivities_W_per_m_K": [1.3, 1.3, 1.4], "isotopically_pure_conductivity_W_per_m_K": 1.4, "conductivity_in_100_nm_grains_W_per_m_K": 1.2, "conductivity_by_axis_within_one_100_nm_grain_W_per_m_K": {"a": 1.2, "b": 1.2, "c": 1.1}, "frequency_below_which_heat_is_carried_in_100_nm_grains_cm-1": {"50%": 39, "90%": 165}, "percent_of_heat_by_the_lowest_three_branches_in_100_nm_grains": 69, "lattice_thermal_diffusivity_mm2_per_s": 0.57, "isochoric_heat_capacity_MJ_per_m3_K": 2.39, "heat_carriers": {"median_free_path_nm": 16, "median_speed_km_per_s": 2.2, "median_lifetime_ps": 7.1, "percent_of_heat_capacity_that_carries_half_the_heat": 0.43}, "frequency_below_which_heat_is_carried_cm-1": {"50%": 34, "90%": 138}, "percent_of_heat_by_frequency_cm-1": {"0 to 25": 23, "25 to 50": 52, "50 to 75": 7, "75 to 100": 5, "100 to 125": 2, "125 to 150": 2, "150 to 175": 2, "175 to 200": 1, "200 to 225": 1, "225 to 250": 1, "over 250": 5}, "percent_of_heat_by_branch": {"1": 33, "2": 35, "3": 7, "4": 1, "5": 1, "6": 1, "7 to 156": 21}, "modes_that_carry_the_most_heat": [{"branch": 2, "at": "q = (0, 0, 1/5)", "equivalent_wavevectors": 2, "frequency_cm-1": 20, "speed_km_per_s": 2.7, "lifetime_ps": 47, "percent_of_heat": 7.8}, {"branch": 1, "at": "q = (0, 0, 1/5)", "equivalent_wavevectors": 2, "frequency_cm-1": 16, "speed_km_per_s": 2.2, "lifetime_ps": 45, "percent_of_heat": 5.0}, {"branch": 1, "at": "q = (1/5, 0, 0)", "equivalent_wavevectors": 2, "frequency_cm-1": 17, "speed_km_per_s": 2.2, "lifetime_ps": 37, "percent_of_heat": 4.3}, {"branch": 2, "at": "q = (0, 1/3, 0)", "equivalent_wavevectors": 2, "frequency_cm-1": 31, "speed_km_per_s": 2.6, "lifetime_ps": 15, "percent_of_heat": 4.0}, {"branch": 2, "at": "q = (1/5, 0, 0)", "equivalent_wavevectors": 2, "frequency_cm-1": 21, "speed_km_per_s": 2.8, "lifetime_ps": 21, "percent_of_heat": 3.8}, {"branch": 1, "at": "q = (0, 1/3, 0)", "equivalent_wavevectors": 2, "frequency_cm-1": 29, "speed_km_per_s": 2.5, "lifetime_ps": 13, "percent_of_heat": 3.3}, {"branch": 2, "at": "q = (0, 1/3, 1/5)", "equivalent_wavevectors": 4, "frequency_cm-1": 34, "speed_km_per_s": 2.4, "lifetime_ps": 8.7, "percent_of_heat": 3.0}, {"branch": 1, "at": "q = (1/5, 1/3, 0)", "equivalent_wavevectors": 4, "frequency_cm-1": 34, "speed_km_per_s": 2.2, "lifetime_ps": 10, "percent_of_heat": 3.0}], "heat_capacity_weighted_anharmonic_linewidth_percent_of_frequency": 5.0, "that_linewidth_without_four_phonon_scattering_percent": 2.9, "cubic_forces_at_classical_thermal_displacements_percent_of_harmonic": 23, "four_phonon_percent_of_heat_carrying_phonons_scattering": 26, "tunnelling_percent_of_conductivity": 37}, "ground_state": {"method": "r²SCAN", "program": "dft", "energy_above_hull_meV_per_atom": 0, "magnetic_order": "none"}, "notes_on_the_results": {"notes": ["The direction of the lowest principal value lies 34° from c.", "The conductivity would be 28% higher without four-phonon scattering, and unchanged in the relaxation-time approximation.", "Our own correction for the longest sound waves, which phono3py's mesh samples poorly, gives 12% of the conductivity.", "The grains' walls are taken to scatter every phonon. The conductivity in grains includes 0.51 W/(m K) of tunnelling, which was calculated again with the walls' scattering added to the modes' widths. The values by axis within one grain include tunnelling.", "Tunnelling isn't calculated again for the mean values without four-phonon scattering and with one isotope of each element, but is held at 0.51 W/(m K).", "By the fitted force constants, the lowest optical mode at Γ is 51 cm⁻¹, moving the atoms mostly along c, with 39% of its kinetic energy on O (11% on O2), 28% on Ge (16% on Ge1 and 12% on Ge2) and 27% on Ga (16% on Ga2 and 10% on Ga1); and the lowest mode of the waves that double the cell, at q = (1/2, 0, 0), is 38 cm⁻¹, moving the atoms mostly along c, with 28% of its kinetic energy on Ba, 26% on Ge (25% on Ge1), 25% on O and 21% on Ga (20% on Ga1). Under 40 cm⁻¹ the fit can be off by tens of cm⁻¹, and can hide a weak instability. A mode can be low because its atoms are heavy, so these shares needn't show which atom is held most loosely.", "At 600 K its phonons are strongly damped. Heat then also shifts their frequencies, which is left out, and can change the value by a third or more.", "A separate calculation of its harmonic spectrum, by frozen waves, found no imaginary mode at its own wavevectors.", "The remaining notes are on the crystal's structure and ground state.", "An estimate puts this formula's other structure higher. It rests on a stored DFT result in the DFT code's r²SCAN+rVV10, shifted by a fit to the scale of the DFT code's r²SCAN. Only the shift depends on a structure that a learned potential relaxed."]}, "run_times": {"this_property": ["Drawing of randomly displaced supercells: 8 s on 4 vCPUs (Intel Xeon).", "r²SCAN single point, 74 runs: from 7 s (156 atoms, 1 k-point) to 3.5 min (260 atoms, 4 k-points) on 16 vCPUs, summing to 57 min.", "r²SCAN DFPT permittivity and Born charges with their ground state (52 atoms, 16 k-points, further k-points of its own for the field's response): 69 s on 16 vCPUs (AMD EPYC).", "phono3py and FourPhonon, phonon Boltzmann transport with three-phonon scattering and randomly sampled four-phonon processes, after a fit of force constants to given forces (52 atoms, 75 three-phonon q-points): 32 min on 16 vCPUs (AMD EPYC).", "Together these used 24 vCPU-hours."]}}